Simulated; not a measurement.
{"formula": "SrMgF4", "space_group": "P2_1", "property": "relaxed structure and ground state", "method": {"name": "B3LYP", "program": "dft", "in_general": "The crystal is relaxed with density functional theory in a plane-wave PAW code, using B3LYP, a hybrid functional that was fitted to molecules, with a fifth of exact exchange, with spin. DFT starts from a learned potential's guess (PET-MAD or PET-OMat) where that lies near the starting structure, and from the starting structure too where the guess goes far. A few collinear magnetic orders are tried wherever a moment survives, and the relaxation keeps the starting symmetry unless such an order lowers it. All this is at 0 K, for perfectly ordered crystals, without zero-point energy, spin–orbit coupling, a Hubbard U or long-range dispersion forces. Here r²SCAN relaxes each crystal first and searches its magnetic orders. B3LYP then relaxes it again on a coarser k-mesh, and its energy is corrected to the usual mesh by the change that r²SCAN shows between the two. In HSE06, where we tested it, that leaves an error of about 2 meV per atom in an insulator, and up to 20 in a metal. Where both functionals give a crystal no moments and a gap of over 0.15 eV, and r²SCAN shows that the coarser mesh displaces its structure, that is corrected in the same way."}, "values": {"volume_Å3_per_atom": 13.69, "density_g_per_cm3": 3.8, "formation_energy_eV_per_atom": -4.051, "band_gap_eV": 9.18, "least_direct_gap_eV": 9.18, "magnetic_order": "none"}, "structure": {"cell": {"a": 7.623, "b": 17.013, "c": 7.863, "beta": 104.87}, "sites": [["Sr", "2a", 0.1595, 0, 0.1632], ["Sr", "2a", 0.1464, 0.6695, 0.661], ["Sr", "2a", 0.168, 0.3349, 0.6665], ["Sr", "2a", 0.1864, 0.6804, 0.1689], ["Sr", "2a", 0.2025, 0.015, 0.6796], ["Sr", "2a", 0.2243, 0.3531, 0.1812], ["Mg", "2a", 0.3284, 0.8586, 0.4571], ["Mg", "2a", 0.3311, 0.8564, 0.9569], ["Mg", "2a", 0.332, 0.1918, 0.9598], ["Mg", "2a", 0.3394, 0.1919, 0.4569], ["Mg", "2a", 0.3402, 0.524, 0.4626], ["Mg", "2a", 0.3423, 0.5247, 0.9591], ["F", "2a", 0.0927, 0.9184, 0.8769], ["F", "2a", 0.0996, 0.5844, 0.3864], ["F", "2a", 0.1005, 0.9228, 0.4232], ["F", "2a", 0.0998, 0.2567, 0.9237], ["F", "2a", 0.1142, 0.259, 0.3788], ["F", "2a", 0.1108, 0.5881, 0.9158], ["F", "2a", 0.1649, 0.7645, 0.4292], ["F", "2a", 0.1717, 0.0994, 0.4044], ["F", "2a", 0.1735, 0.433, 0.9035], ["F", "2a", 0.1838, 0.0962, 0.9365], ["F", "2a", 0.2094, 0.4263, 0.4457], ["F", "2a", 0.2099, 0.7566, 0.9098], ["F", "2a", 0.2832, 0.1927, 0.6945], ["F", "2a", 0.2853, 0.8583, 0.1962], ["F", "2a", 0.332, 0.5464, 0.7089], ["F", "2a", 0.3443, 0.5066, 0.2107], ["F", "2a", 0.3726, 0.871, 0.717], ["F", "2a", 0.3708, 0.2046, 0.2165], ["F", "2a", 0.4227, 0.9714, 0.4567], ["F", "2a", 0.4279, 0.9671, 0.0054], ["F", "2a", 0.4297, 0.3045, 0.9565], ["F", "2a", 0.4372, 0.633, 0.4479], ["F", "2a", 0.4508, 0.2982, 0.5164], ["F", "2a", 0.4497, 0.6303, 0.0329]], "relaxed_in": "B3LYP", "starting_structure": "a measured one from the Crystallography Open Database", "before_relaxation": {"space_group": "P2_1", "cell": {"a": 7.493, "b": 16.925, "c": 7.825, "beta": 105.04}, "sites": [["Sr", "2a", 0.1619, 0, 0.1651], ["Sr", "2a", 0.1635, 0.6701, 0.6649], ["Sr", "2a", 0.1692, 0.3342, 0.6655], ["Sr", "2a", 0.1836, 0.6773, 0.1689], ["Sr", "2a", 0.2084, 0.0159, 0.6802], ["Sr", "2a", 0.2217, 0.3509, 0.1805], ["Mg", "2a", 0.329, 0.8571, 0.4579], ["Mg", "2a", 0.3296, 0.8553, 0.9568], ["Mg", "2a", 0.3317, 0.1908, 0.9597], ["Mg", "2a", 0.3367, 0.1904, 0.4568], ["Mg", "2a", 0.3366, 0.5228, 0.4621], ["Mg", "2a", 0.3408, 0.523, 0.9577], ["F", "2a", 0.0934, 0.9186, 0.8749], ["F", "2a", 0.0952, 0.5835, 0.3906], ["F", "2a", 0.0993, 0.922, 0.4246], ["F", "2a", 0.1006, 0.2561, 0.9221], ["F", "2a", 0.1079, 0.2565, 0.3804], ["F", "2a", 0.1103, 0.5874, 0.9095], ["F", "2a", 0.1631, 0.7637, 0.4274], ["F", "2a", 0.1717, 0.0972, 0.4035], ["F", "2a", 0.1715, 0.4314, 0.9036], ["F", "2a", 0.1778, 0.0958, 0.9344], ["F", "2a", 0.2035, 0.4248, 0.4416], ["F", "2a", 0.2036, 0.7564, 0.9114], ["F", "2a", 0.2838, 0.1893, 0.6962], ["F", "2a", 0.2872, 0.8586, 0.1963], ["F", "2a", 0.3337, 0.5418, 0.7102], ["F", "2a", 0.3437, 0.5101, 0.2099], ["F", "2a", 0.3753, 0.867, 0.719], ["F", "2a", 0.3776, 0.2042, 0.2174], ["F", "2a", 0.4252, 0.97, 0.4613], ["F", "2a", 0.4286, 0.966, 0.0008], ["F", "2a", 0.4302, 0.3029, 0.9537], ["F", "2a", 0.4351, 0.6329, 0.4534], ["F", "2a", 0.4467, 0.297, 0.5192], ["F", "2a", 0.4481, 0.6293, 0.0251]]}}, "measured": ["Measured at 298 K: a = 7.493 Å, b = 16.925 Å, c = 7.825 Å and β = 105.04° (Ishizawa et al., Acta Crystallographica C, 2001; COD 2012071). The relaxed volume is 2.8% larger. In the measured cell, the relaxed fractional coordinates put every atom within 0.13 Å of its measured place."], "notes_on_the_results": {"notes": ["Relaxed SrMgF₄: space group P2_1, 72 atoms in the primitive cell, 13.69 Å³ per atom, 3.80 g/cm³", "Neighbours: Sr1 and Sr3 have 9 F at 2.41 to 2.78 Å. Sr2 has 7 F at 2.40 to 2.63 Å [1 more F at 3.16 Å]. Sr4 has 10 F (7 at 2.46 to 2.65 and 3 at 3.08 to 3.18 Å) [1 more F at 3.78 Å]. Sr5 has 11 F at 2.48 to 3.39 Å [1 more F at 3.59 Å]. Sr6 has 10 F at 2.45 to 2.98 Å. Mg1, Mg2, Mg3, Mg4, Mg5 and Mg6 have 6 F at 1.92 to 2.06 Å [MgF₆ octahedron, angles 77 to 102°]. F1, F2, F3, F4, F5, F6, F7, F8 and F9 have 1 Mg at 2.00 to 2.06 Å and 3 Sr at 2.46 to 2.73 Å. F10 has 1 Mg at 1.96 Å and 3 Sr (1 at 2.46, 1 at 2.48 and 1 at 3.08 Å). F11 and F12 have 1 Mg at 1.92 to 1.93 Å and 2 Sr at 2.40 to 2.46 Å. F13 and F14 have 2 Mg at 1.99 to 2.02 Å (158 to 161° apart) and 2 Sr (1 at 2.56 to 2.58 and 1 at 3.08 to 3.11 Å). F15, F18, F22 and F24 have 2 Mg at 1.95 to 2.01 Å (138 to 160° apart) and 1 Sr at 2.50 to 2.75 Å. F16 has 2 Mg at 2.00 and 2.01 Å (163° apart) and 3 Sr (1 at 2.76, 1 at 3.18 and 1 at 3.34 Å). F17, F19, F20, F21 and F23 have 2 Mg at 1.94 to 2.06 Å (136 to 157° apart) and 2 Sr at 2.67 to 2.98 Å. The shortest Sr–Mg distance is 3.36 Å, Mg–Mg 3.70 Å and Sr–Sr 3.91 Å.", "Formation energy: −4.051 eV per atom, from fcc Sr (space group Fm-3m), hcp Mg (space group P6_3/mmc) and F₂ molecules.", "Magnetism: no moments.", "r²SCAN had relaxed the crystal to 13.21 Å³ per atom.", "Band gap (B3LYP): 9.18 eV, direct, at Γ. On this structure r²SCAN's gap is 7.58 eV, and direct."]}, "run_times": {"this_calculation": ["The learned potential PET-MAD, first guess at the structure, which DFT may not use (72 atoms): 14 s on 4 vCPUs (Intel Xeon).", "r²SCAN single point, 4 runs (72 atoms): from 13 s (6 k-points) to 1.7 min (48 k-points) on 16 vCPUs, summing to 3.7 min.", "r²SCAN relaxation (72 atoms, 12 k-points, 4 steps): 42 s on 16 vCPUs (Intel Xeon).", "B3LYP relaxation (72 atoms, 6 k-points, 5 steps): 2.9 min on 32 vCPUs (Intel Xeon).", "r²SCAN single point with band energies, 2 runs (72 atoms, 12 k-points): 35 s (bands at 5 k-points) and 1.9 min (bands at 42 k-points) on 16 vCPUs.", "B3LYP single point (72 atoms, 6 k-points): 89 s on 32 vCPUs (AMD EPYC).", "Together these used 4.2 vCPU-hours."]}}